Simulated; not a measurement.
{"formula": "La4As3Se", "space_group": "I4/mmm", "property": "relaxed structure and formation energy", "method": {"name": "r²SCAN+rVV10", "program": "dft", "known_error": "On compounds with a large volume per atom in our tests, it missed measured formation enthalpies by 0.06 eV per atom and volumes by 1.7% on average. Its competing phases and elements may have used any of our builds. Put on one zero, their energies agreed within 0.13 meV per atom in nine of ten, but about one magnetic run in fifty ended in another state."}, "notes": ["A learned potential took the relaxation's first steps, and DFT finished it. No distortion of lower symmetry was looked for, except any that an order of spins or orbitals brings, so the crystal may be unstable against one.", "The hull is built from a list of measured and predicted phases of these elements, in the same method. Most of those were relaxed by a learned potential and then loosely by DFT, which in a few left the potential's cell as it was.", "The states at the Fermi level are averaged over about 0.1 eV.", "A label such as La1 counts that element's sites, in the structure's order.", "The formation energy is relative to double hcp La, grey As and trigonal Se."], "structure": {"cell": {"a": 6.149, "c": 12.294}, "sites": [["La", "4c", 0, 0.5, 0], ["La", "4e", 0, 0, 0.2465], ["As", "2a", 0, 0, 0], ["As", "4d", 0, 0.5, 0.25], ["Se", "2b", 0, 0, 0.5]], "relaxed_in": "r²SCAN+rVV10", "before_relaxation": {"source": "a calculated one from the Alexandria database", "space_group": "I4/mmm", "cell": {"a": 6.165, "c": 12.335}, "sites": [["La", "4c", 0, 0.5, 0], ["La", "4e", 0, 0, 0.2466], ["As", "2a", 0, 0, 0], ["As", "4d", 0, 0.5, 0.25], ["Se", "2b", 0, 0, 0.5]]}}, "values": {"formation_energy_eV_per_atom": -1.993, "energy_above_hull_meV_per_atom": 1, "cohesive_energy_eV_per_atom": 5.59, "band_gap_eV": 0.0, "states_at_fermi_level_per_eV_per_atom": 0.25, "unenhanced_sommerfeld_coefficient_mJ_per_K2_per_mol_of_atoms": 0.6, "density_g_per_cm3": 6.14, "volume_Å3_per_atom": 29.05, "magnetic_order": "none", "dimensions_of_bonding": 3, "is_polar": false, "nearest_neighbours_Å": {"La–As": 3.03, "La–Se": 3.07}, "neighbours": {"La1": "4 As at 3.07 Å and 2 Se at 3.07 Å [LaAs₄Se₂ octahedron]", "La2": "5 As (1 at 3.03 and 4 at 3.07 Å) and 1 Se at 3.12 Å [LaAs₅Se octahedron]", "As1": "6 La (2 at 3.03 and 4 at 3.07 Å)", "As2": "6 La at 3.07 Å", "Se": "6 La (4 at 3.07 and 2 at 3.12 Å)"}, "lowest_mixture_of_other_formulas": [{"formula": "La3As2Se", "space_group": "Immm", "share_of_atoms": 0.5, "formation_energy_eV_per_atom": -2.037, "structure_is_from": "Alexandria"}, {"formula": "La6As5Se", "space_group": "C2/m", "share_of_atoms": 0.5, "formation_energy_eV_per_atom": -1.95, "structure_is_from": "Alexandria"}], "energy_above_that_mixture_meV_per_atom": 1}, "notes_on_the_results": {"notes": ["Through its 4 As and 2 Se, La1 shares edges with 12 La, and corners with 6 La (La–As/Se–La 180°). Through its 5 As and 1 Se, La2 shares edges with 12 La, and corners with 6 La (La–As/Se–La 178 to 180°).", "Another structure of this formula, one built by analogy with a form of La₄Sb₃Se, in space group P2/c, lies 1 meV per atom below the crystal, which counts as a tie, and has nearly the same volume.", "The relaxed crystal is itself among the listed phases, one from Alexandria.", "No lower state came from starting with parallel spins."]}, "run_times": {"relaxation_and_ground_state": ["The learned potential PET-MAD, first guess at the structure, which DFT may not use (8 atoms): 15 s on 4 vCPUs (AMD EPYC).", "r²SCAN+rVV10 single point, 5 runs (8 atoms): from 9 s (147 k-points, light settings) to 21 s (392 k-points) on 4 vCPUs (AMD EPYC), summing to 72 s.", "r²SCAN+rVV10 relaxation (8 atoms, 200 k-points, 4 steps): 11 s on 16 vCPUs (AMD EPYC).", "r²SCAN+rVV10 single point with band energies (8 atoms, 200 k-points, bands at 112 k-points): 16 s on 16 vCPUs (AMD EPYC).", "Together these used 13 vCPU-minutes."]}}